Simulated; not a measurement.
{"formula": "SrGdCoO4", "space_group": "I4mm", "property": "Bader charges", "method": {"name": "r²SCAN+U (U = 2.3 eV on Co), with Bader's analysis of the density", "program": "our DFT code", "known_error": "In our tests on over 100 crystals, our DFT code's and VASP's mean charges of an element differed by 0.01 e in the median, and by about 0.3 e at most, in perchlorates, where our DFT code's match a calculation with all the electrons."}, "notes": ["Sites are numbered by element in the order of the structure's list, and are given only where an element's atoms differ by 0.05 e or more.", "A Bader charge is not an oxidation state: in a salt it's usually smaller, and in an alloy it also counts how the atoms share the space.", "Our own script averages the atoms' charges, and gives any maximum of the density on a bond between two like atoms of a non-metal or metalloid to those atoms.", "The remaining notes are on the crystal's structure and ground state.", "In our tests on oxides, the gap in r²SCAN with a U missed measured ones by 0.5 eV on average, and was about as often too wide as too narrow.", "r²SCAN+U can choose the wrong magnetic order, or give one to a crystal that really has none."], "caution": "The crystal's structure or ground state is in some doubt; see the notes after the results.", "structure": {"cell": {"a": 3.759, "c": 12.006}, "sites": [["Sr", "2a", 0, 0, 0], ["Gd", "2a", 0, 0, 0.2801], ["Co", "2a", 0, 0, 0.6398], ["O", "2a", 0, 0, 0.4714], ["O", "2a", 0, 0, 0.8016], ["O", "4b", 0, 0.5, 0.1528]], "relaxed_in": "r²SCAN+U (U = 2.3 eV on Co)", "starting_structure": "a calculated one from the Materials Project"}, "values": {"mean_charges_e": {"Sr": 1.58, "Gd": 2.13, "Co": 1.52, "O": -1.31}, "charges_of_unlike_sites_e": {"O1": -1.38, "O2": -1.32, "O3": -1.26}, "mean_basin_volumes_Å3": {"Sr": 15.1, "Gd": 14.6, "Co": 7.0, "O": 12.1}}, "ground_state": {"method": "r²SCAN+U", "program": "our DFT code", "energy_above_hull_meV_per_atom": 18, "magnetic_order": "antiferromagnetic"}, "notes_on_the_results": {"notes": ["The remaining notes are on the crystal's structure and ground state.", "Learned potentials relaxed some other structures of this formula and put them higher, and DFT didn't calculate them, so one may still be lower."]}, "run_times": {"this_property": ["Our DFT code, r²SCAN+U single point with Bader charges (14 atoms, 270 k-points, spin-polarised): 5.0 min on 16 vCPUs (Intel Xeon)."]}}